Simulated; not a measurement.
{"formula": "Co4PdPt3", "space_group": "C2/m", "property": "magnetocrystalline anisotropy and orbital moments", "method": {"name": "r²SCAN with spin–orbit coupling, in the projected form, by second variation, summed by tetrahedra, without the spins' canting", "program": "dft", "known_error": "On 20 ferromagnetic metals in our tests, given their measured structures and orders, it had the measured easy direction for 16 and the anisotropy constant within a factor of two for 10, but another order can reverse its sign. r²SCAN has no unique form for spins that can tilt. On 60 random magnets with small cells, in the DFT code but with smearing, older PAW data and coarser k-meshes, the spin–orbit part in its multicollinear form, which we trust less, differed from the projected form's by a median of 21%, and had the other sign for 6."}, "notes": ["The anisotropy field is 2K/M, the magnetic hardness is √(K/μ₀M²), and the bound on the energy product is for a coercivity as large as that field.", "With so heavy an element, second variation can be a third off a self-consistent result.", "The anisotropy is for 0 K, and includes the dipolar energy. We haven't tested the orbital moments against measurements.", "An element's sites are numbered as they come in the structure.", "The remaining notes are on the crystal's structure and ground state.", "r²SCAN puts the magnetic metals Cr, Fe and Co too low in energy beside many of their compounds, so one that has been made can seem unstable, most of all where that element is among its competing phases.", "r²SCAN can give a metal moments that are too large, or that the real one lacks, and can choose the wrong order."], "values": {"anisotropy_constant_MJ_per_m3": 2.75, "anisotropy_energy_meV_per_magnetic_atom": 0.46, "easy_axis": "[0.43 0 1]", "hard_axis": "[−0.11 0 1]", "direction_is_clear_of_the_k_point_error": true, "anisotropy_field_T": 6.8, "magnetic_hardness_parameter": 1.83, "bound_on_the_energy_product_kJ_per_m3": 206, "spin_magnetisation_T": 1.02, "orbital_moments_μB": {"spins along [0.43 0 1]": {"Co1": 0.085, "Co2": 0.081, "Pd": 0.009, "Pt1": 0.059, "Pt2": 0.097}, "spins along b": {"Co1": 0.073, "Co2": 0.065, "Pd": -0.001, "Pt1": 0.081, "Pt2": 0.099}}}, "structure": {"cell": {"a": 17.676, "b": 2.694, "c": 4.624, "beta": 104.66}, "sites": [["Co", "4i", 0.2474, 0, 0.2819], ["Co", "4i", 0.3673, 0, 0.7047], ["Pd", "2a", 0, 0, 0], ["Pt", "2d", 0, 0.5, 0.5], ["Pt", "4i", 0.1345, 0, 0.7988]], "relaxed_in": "r²SCAN", "starting_structure": "a calculated one from the Alexandria database"}, "ground_state": {"method": "r²SCAN", "program": "dft", "energy_above_hull_meV_per_atom": 69, "magnetic_order": "ferromagnetic"}, "notes_on_the_results": {"notes": ["Spin–orbit coupling is added to the collinear state by second variation. In r²SCAN the spin moments within atomic spheres are Co1 2.13, Co2 2.15, Pd 0.27, Pt1 0.26, Pt2 0.37 μB. The magnetic atoms are taken to be those of Co1 and Co2.", "The easiest direction is [0.43 0 1]. Spins along b cost 0.46 meV per magnetic atom more, and along [−0.11 0 1], the hardest, 0.78. The barrier between the first two is K = 2.75 MJ/m³, to within about 0.20 from the k-points and how they are summed.", "In meV per magnetic atom, the energy along b less that along [0.43 0 1] is made of +0.47 from spin–orbit coupling in second variation with smearing, +0.01 from removing the smearing and −0.02 from the dipolar fields between the atoms (without a sample's shape). Half the change in each element's spin–orbit energy is Co +0.09, Pd +0.05, Pt +0.36. That splits what two elements cause together equally between them, and would add up to the first part if second order were exact.", "Orbital moments are means over a site's atoms, projected on orthogonalised (Löwdin) atomic orbitals, in second variation, and positive where parallel to the atom's spin.", "The dipolar part is summed over the spin density of the run without spin–orbit coupling. It leaves out each atom's field on itself, taking an atom to be all the points that lie nearest to it.", "In its projected form, r²SCAN sees the spin density only along the direction that is being tested, so a tilt of the spins away from that direction has no exchange field. Symmetry lets the spins cant when they lie along some of these directions. The projected form leaves out the energy of that canting, which can exceed the whole anisotropy, and reverse its sign.", "The finest k-mesh has 10,935 points. The directions' energies are summed on it by tetrahedra, which have no smearing but converge more slowly with the k-mesh. The density, the spin and orbital moments and the elements' shares have a Gaussian smearing of 0.1 eV. The PAW data and the cutoff, of 627 eV, are the defaults of the DFT code."]}, "run_times": {"this_property": ["r²SCAN single point (8 atoms, 405 k-points, spin-polarised): 44 s on 8 vCPUs (Intel Xeon).", "NumPy and SciPy, dipolar sum over the spin density: 3 s on 8 vCPUs (Intel Xeon).", "r²SCAN single point with force-theorem magnetic anisotropy, continued from the converged state, 2 runs (8 atoms, 405 k-points, spin-polarised): 6.8 min (3,240-point k-mesh for the non-self-consistent bands) and 17 min (10,935-point k-mesh for the non-self-consistent bands) on 8 vCPUs (Intel Xeon).", "Together these used 3.3 vCPU-hours."]}}